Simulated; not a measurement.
{"formula": "Y3Ir2In", "space_group": "P4/mmm", "property": "optical response and colour of a metal", "method": {"name": "r²SCAN", "program": "dft", "known_error": "In our tests on 21 metals, its reflectance near 633 nm missed the measured one by 4 percentage points in the median, but by 19 to 28 in copper, TiN and AuAl₂, and in an earlier test by 38 in VN."}, "notes": ["The spectrum is that of independent particles, without local fields or spin–orbit coupling. The free electrons' damping isn't calculated, but taken as 0.1 eV. The transitions between bands are smeared by 0.1 eV, and their lifetimes, which would smooth peaks and dips, are left out.", "A reflectance is a flat surface's at normal incidence, and the colour is that of its mirror reflection in daylight. They and ε are means over polarisations. The film is free-standing and has that mean ε, and the sunlight is AM1.5G. The sphere is far smaller than the wavelength, and a value for a range is a mean over photon energy.", "These are the figures of the magnetic order that is given, and can change much with that order. The plasma energy and colour can be far off if the moments are false.", "The lowest plasmon is taken as the first energy at which ε₁ rises through zero with an ε₂ under 2, or under 5 if that zero is sharp. The strongest peak of energy loss can lie far higher. Over 8 eV ε₁ often grazes zero, so the plasmon can be many eV wide, and another zero could have counted. Its energy hasn't been tested against measurement."], "caution": "The crystal's structure or ground state is in some doubt; see the notes after the results.", "structure": {"cell": {"a": 3.382, "c": 11.691}, "sites": [["Y", "1a", 0, 0, 0], ["Y", "2g", 0, 0, 0.2968], ["Ir", "2h", 0.5, 0.5, 0.1524], ["In", "1d", 0.5, 0.5, 0.5]], "relaxed_in": "r²SCAN", "starting_structure": "a calculated one from the Alexandria database"}, "values": {"unscreened_plasma_energy_of_free_electrons_eV": 4.47, "least_unscreened_plasma_energy_over_polarisations_eV": 4.41, "polarisation_of_plasmon_and_onset": "none, as they are those of the mean ε", "lowest_plasmon_eV": 11.45, "interband_onset_eV": null, "reflectance_percent": {"450 nm": 41, "550 nm": 47, "633 nm": 53, "650 nm": 53}, "permittivity_at_633_nm": {"ε1": -3.1, "ε2": 14}, "interband_ε2": {"0.5 eV": 54, "0.75 eV": 41, "1 eV": 32, "1.25 eV": 21, "1.5 eV": 16, "2 eV": 13, "3 eV": 11, "5 eV": 10}, "plasmonic_quality_−ε1/ε2_at_633_nm": 0.22, "colour_CIELAB": {"L*": 75, "a*": 1, "b*": 7, "C*": 7}, "sunlight_absorbed_by_an_opaque_piece_percent": 42, "daylight_through_a_10_nm_film_percent": 34, "width_of_hyperbolic_range_eV": 0.0, "absorption_of_a_small_sphere_in_water_um2_per_um3": {"400 to 700 nm": 20, "700 to 1350 nm": 6.7}, "mean_interband_ε2_from_800_to_2500_nm": 32}, "ground_state": {"method": "r²SCAN", "program": "dft", "energy_above_hull_meV_per_atom": 32, "magnetic_order": "antiferromagnetic", "kind_of_order_is_decided_in_this_method": false}, "notes_on_the_results": {"notes": ["The free electrons' plasma energy is 4.47 eV (4.4 across c and 4.6 along c). The mean ε₁ first rises through zero at 2.56 eV, but with an ε₂ of 11 that is too damped to count as a plasmon. The lowest zero that is sharp, or has little loss, is the plasmon at 11.45 eV.", "The mean ε₂ of the transitions between bands is already over 1 at 0.3 eV, the lowest energy that is looked at, so no onset is given. A clear window, in which it stays under 1 just above the plasmon, is looked for only where the plasmon lies under 5 eV.", "At 633 nm, depending on the polarisation, it reflects 56% across c and 47% along c, a contrast of 9 points.", "The absorption of a small sphere of it in water has no strong, clear peak between 0.5 and 5 eV, but rises to 52 μm² per μm³ by 5 eV. The sphere's plasmon needs ε₁ near −3.5 and a small ε₂.", "From 4.20 eV to 4.99 eV, ε₁ is negative for one polarisation and positive for another, and that is the widest of several such stretches. But to count as hyperbolic it has to be larger in size than ε₂ in both, and no such range is 0.05 eV wide. Within that stretch it comes nearest at 4.65 eV, where ε is −2.0 + 11i across c and 2.2 + 13i along c.", "The remaining notes are on the crystal's structure and ground state.", "The magnetic order is undecided, since the lowest states are too close to rank with confidence. DFT often gives a metal weak moments that the real one lacks, so this one's may not be real."]}, "run_times": {"this_property": ["r²SCAN single point with independent-particle optics (6 atoms, 600 k-points, 300-point k-mesh for the optics, 105 bands, k·p interpolation between the k-points, spin-polarised): 2.5 min on 4 vCPUs (AMD EPYC)."]}}